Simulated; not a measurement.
{"formula": "Ti2Si2O7", "space_group": "C2/m", "property": "electronic permittivity and Born charges", "method": {"name": "HSE06 perturbation theory, with the ions held, on the structure from r²SCAN+U (U = 1.4 eV on Ti), in its magnetic order and averaged over that order's domains", "program": "dft", "known_error": "In our tests of HSE06 on 15 magnetic insulators, beside four in which it gave no value or didn't finish, the electronic permittivity was typically 6% from the measured one, and no crystal's mean error was much over 10%, except in two compounds of Eu, whose values were 20 and 51% too high."}, "notes": ["The indices and the reflectance, at normal incidence, hold well below the gap and above the vibrations, and the polarisability is by Clausius and Mossotti's relation. A single permittivity is a mean over directions, and the single index and the reflectance follow from the mean electronic permittivity. The principal indices are listed lowest first, and the birefringence is their spread.", "Tensors have x along a and y in the plane of a and b, and a Born tensor is that of the atom at its site's listed position, with a row for each direction of the field. An element's sites are numbered in the structure's order.", "The remaining notes are on the crystal's structure and ground state.", "r²SCAN+U can choose the wrong magnetic order, or give one to a crystal that really has none.", "A U can give moments to a compound with one d electron that really has none, as it does the metal SrVO₃, and VO₂, whose ions really pair."], "caution": "Some of these results are doubtful; see the notes after them.", "values": {"electronic_permittivity": 3.45, "refractive_index": 1.86, "principal_refractive_indices": [1.83, 1.854, 1.885], "birefringence": 0.055, "reflectance_below_the_gap": 0.09, "electronic_polarisability_Å3_per_formula_unit": 13.0, "electronic_permittivity_tensor": [[3.55, 0, 0.03], [0, 3.44, 0], [0.03, 0, 3.35]], "born_charges_e": [{"site": "Ti", "mean": 3.67, "tensor": [[4.07, 0, 0.11], [0, 3.72, 0], [0.19, 0, 3.21]]}, {"site": "Si", "mean": 3.76, "tensor": [[3.72, 0, -0.09], [0, 3.52, 0], [-0.28, 0, 4.05]]}, {"site": "O1", "mean": -2.01, "tensor": [[-3.25, 0, 0.58], [0, -1.24, 0], [0.59, 0, -1.55]]}, {"site": "O2", "mean": -2.13, "tensor": [[-1.7, 0, -0.57], [0, -2.07, 0], [-0.54, 0, -2.61]]}, {"site": "O3", "mean": -2.15, "tensor": [[-2.24, 0.2, 0.13], [0.24, -2.28, 0.82], [0.17, 0.79, -1.93]]}]}, "structure": {"cell": {"a": 6.401, "b": 8.435, "c": 4.606, "beta": 101.97}, "sites": [["Ti", "4g", 0, 0.3106, 0], ["Si", "4i", 0.2282, 0, 0.4067], ["O", "2c", 0, 0, 0.5], ["O", "4i", 0.3957, 0, 0.7249], ["O", "8j", 0.2397, 0.1589, 0.2075]], "relaxed_in": "r²SCAN+U (U = 1.4 eV on Ti)", "starting_structure": "a calculated one from the Open Quantum Materials Database"}, "ground_state": {"method": "r²SCAN+U", "program": "dft", "energy_above_hull_meV_per_atom": 3, "magnetic_order": "antiferromagnetic"}, "notes_on_the_results": {"notes": ["The structure's stability wasn't tested in HSE06. In r²SCAN+U a vibration at Γ is imaginary, at 50i cm⁻¹."]}, "run_times": {"this_property": ["HSE06 single point (11 atoms, 36 k-points, spin-polarised): 80 s on 16 vCPUs (AMD EPYC).", "HSE06 DFPT permittivity and Born charges with their ground state (11 atoms, 36 k-points, 96-point k-mesh for the field's response in a reduced basis, 192-point k-mesh for the sum of the electric susceptibility, 3×3×3 k-mesh for the exact exchange in that response, spin-polarised): 2.4 h on 32 vCPUs (Intel Xeon).", "Together these used 78 vCPU-hours."]}}